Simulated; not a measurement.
{"formula": "TiTa3Ir4", "space_group": "P4/mmm", "property": "plasma frequency and Fermi velocity", "method": {"name": "r²SCAN", "program": "The DFT code and BoltzTraP2 26.3.1", "known_error": "In our tests on 28 metals, its plasma frequencies missed the measured ones by 13% in the median and were mostly too high, most of all in the magnets Fe and FeSn, at 1.7 and 2.6 times the measured."}, "notes": ["BoltzTraP2 interpolated the bands from 1020 irreducible k-points. The sums over the Fermi surface are at 300 K, without spin–orbit coupling. The plasma frequency is Drude's, unscreened. All electrons are taken to have one mean free path λ, which isn't calculated. Correlations that make electrons heavier are left out."], "values": {"plasma_frequency_eV": 6.0, "rms_fermi_velocity_1e5_m_per_s": 5.71, "resistivity_times_mean_free_path_1e-16_ohm_m2": 8.5, "lowest_plasma_frequency_eV": 4.73, "highest_plasma_frequency_eV": 6.54, "resistivity_times_mean_free_path_along_best_axis_1e-16_ohm_m2": 7.05, "resistivity_times_mean_free_path_along_worst_axis_1e-16_ohm_m2": 14.4}, "structure": {"cell": {"a": 2.886, "c": 14.957}, "sites": [["Ti", "1a", 0, 0, 0], ["Ta", "1b", 0, 0, 0.5], ["Ta", "2g", 0, 0, 0.244], ["Ir", "2h", 0.5, 0.5, 0.1129], ["Ir", "2h", 0.5, 0.5, 0.3727]], "relaxed_in": "r²SCAN", "starting_structure": "a calculated one from the Alexandria database"}, "ground_state": {"method": "r²SCAN", "program": "dft", "energy_above_hull_meV_per_atom": 10, "magnetic_order": "none"}, "notes_on_the_results": {"notes": ["The plasma frequency is 6.54 eV in the ab plane and 4.73 along c, with a root mean square of 6.00. On their own k-mesh, these sums have 0.66 states per eV and atom at the Fermi level.", "The resistivity times λ is 7.05 × 10⁻¹⁶ Ω m² in the ab plane and 14.4 along c, with a harmonic mean of 8.50."]}, "run_times": {"this_property": ["r²SCAN single point with band energies, 2 runs (8 atoms, 392 k-points): 17 s (bands at 77 k-points) and 20 s (bands at 162 k-points) on 4 vCPUs (AMD EPYC).", "r²SCAN single point with band energies, 5 runs (8 atoms, 392 k-points): from 13 s (bands at 320 k-points) to 19 s (bands at 1,020 k-points) on 16 vCPUs (AMD EPYC), summing to 77 s.", "BoltzTraP2, band interpolation and Boltzmann transport, 4 runs (8 atoms, 13 bands): from 10 s (162 irreducible k-points) to 20 s (1,020 irreducible k-points) on 4 vCPUs (AMD EPYC), summing to 56 s.", "Together these used 27 vCPU-minutes."]}}